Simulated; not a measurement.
{"formula": "CaAg2(CO3)2", "space_group": "R-3", "property": "surface energy and band edges", "of": {"face": "(0 0 0 1)", "termination": "Ag, with CO3 at 0.94 Å beneath it as cut"}, "method": {"name": "r²SCAN on a slab, with HSE06 for the band edges that are marked so", "program": "dft", "known_error": "In our tests on ten faces, ionisation energies were on average 0.4 eV off in HSE06 and 0.8 in r²SCAN, and up to 1.1 and 1.7 too low (MgO), and seven faces' affinities 0.3 and 0.4 eV off on average, and up to 0.9 and 1.2; the surface energy is untested."}, "notes": ["The band edges are the crystal's own, and leave out the face's states in the gap.", "The cut breaks only long contacts, 25.8 Ag–O (2.77 Å) per nm², for the two new faces together.", "The slab is bare and stoichiometric. A learned potential (PET-OMat) chose its cut and starting positions, from which r²SCAN relaxed it, with its middle held. A reconstruction may have been missed.", "The remaining notes are on the crystal's structure and ground state.", "r²SCAN puts Cu's and Ag's filled d levels too high, so such a compound's gap is typically 0.8 to 1.5 eV too narrow, and can close."], "values": {"surface_energy_J_per_m2": 0.23, "ionisation_energy_eV": 5.83, "electron_affinity_eV": 3.83, "ionisation_energy_hse06_eV": 6.71, "electron_affinity_hse06_eV": 3.42, "gap_at_face_eV": 1.69, "filled_surface_states_above_valence_top_eV": 0.31, "tensile_surface_stress_averaged_over_directions_N_per_m": -1.3, "outer_atoms_move_out_from_slab_middle_A": {"Ag": -0.64}}, "structure": {"cell": {"a": 5.183, "c": 17.741}, "sites": [["Ag", "6c", 0, 0, 0.199], ["Ca", "3a", 0, 0, 0], ["C", "6c", 0, 0, 0.4143], ["O", "18f", 0.0547, 0.271, 0.5855]], "relaxed_in": "r²SCAN", "starting_structure": "a calculated one, made by putting other elements into a structure from the Materials Project or the Crystallography Open Database and relaxing it with the learned potential PET-OMat", "slab": {"atoms": 33, "thickness_A": 17.7, "surface_cell": {"a": 5.18, "b": 5.18, "gamma": 120.0}}}, "ground_state": {"method": "r²SCAN", "program": "dft", "energy_above_hull_meV_per_atom": 27, "magnetic_order": "none"}, "run_times": {"this_property": ["The learned potential PET-OMat, first guess at the structure, which DFT may not use (11 atoms): 11 s on 4 vCPUs (AMD EPYC).", "The learned potential PET-OMat, screening and relaxations of candidate slabs, 3 runs (at most 128 atoms): from 94 s (1 face) to 9.9 min (14 faces) on 16 vCPUs (AMD EPYC), summing to 14 min.", "r²SCAN relaxation in a fixed cell, 6 runs (cell with vacuum): from 16 s (22 atoms, 16 k-points, 6 steps) to 1.7 min (99 atoms, 8 k-points, 8 steps) on 16 vCPUs, summing to 4.1 min.", "r²SCAN single point, 6 runs: from 8 s (22 atoms, 9 k-points, cell with vacuum) to 24 s (11 atoms, 104 k-points) on 4 vCPUs (Intel Xeon), summing to 1.7 min.", "r²SCAN single point, 6 runs (cell with vacuum): from 12 s (66 atoms, 3 k-points) to 37 s (99 atoms, 8 k-points) on 16 vCPUs, summing to 2.2 min.", "r²SCAN single point with band energies, 3 runs (cell with vacuum): from 10 s (33 atoms, 16 k-points, bands at 14 k-points) to 1.9 min (66 atoms, 12 k-points, bands at 22 k-points) on 16 vCPUs, summing to 3.8 min.", "r²SCAN single point with band energies, 2 runs (11 atoms, bands at 1 k-point): 8 s (81 k-points) and 8 s (4×4×4 k-mesh) on 4 vCPUs (Intel Xeon).", "HSE06 single point with band energies (11 atoms, 81 k-points, bands at 2 k-points): 26 s on 16 vCPUs (Intel Xeon).", "HSE06 single point, 3 runs (cell with vacuum): from 11 s (22 atoms, 9 k-points) to 2.4 min (66 atoms, 3 k-points) on 16 vCPUs, summing to 4.2 min.", "Together these used 7.7 vCPU-hours.", "These runs were for 3 cuts of its faces together."]}}